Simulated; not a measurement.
{"title": "Co-reactant's ligand exchange, on α-cristobalite SiO₂(101) with 4.9 single silanols per nm²: first FeCp₂ binds at O–H and loses Cp as CpH; and in this step H₂O replaces the grafted group's Cp with OH, releasing CpH", "sort": "co-reactant's ligand exchange", "process": "Steps of this sort occur in a co-reactant's half-cycle of atomic layer deposition. These molecules and this surface are one of many combinations that were calculated for comparison, and need not be a working process.", "equation": "O–Fe(C₅H₅)* + H₂O → O–Fe(OH)* + CpH", "notation": "A star marks what is bound to the surface. The atoms before a grafted atom count the surface's hydrogens that its ligands have taken, and it may be bonded to more. Cp is cyclopentadienyl.", "surface": "α-cristobalite SiO₂(101) with 4.9 single silanols per nm², carrying the product of O–H* + FeCp₂ → O–Fe(C₅H₅)* + CpH. Its Fe atom is bonded to one O and one OH of the face's own", "molecules": ["FeCp₂, bis(cyclopentadienyl)iron", "H₂O, water", "CpH, cyclopentadiene"], "series": [{"series": "on α-cristobalite SiO₂(101) with 4.9 single silanols per nm²: first M(C₅H₅)₂ binds at O–H and loses Cp as CpH; and in this step H₂O replaces the grafted group's Cp with OH, releasing CpH", "what_changes": "the central atom M", "here": "Fe"}, {"series": "on α-cristobalite SiO₂(101) with 4.9 single silanols per nm²: first FeL₂ binds at O–H and loses L as HL; and in this step H₂O replaces the grafted group's L with OH, releasing HL", "what_changes": "the ligand L", "here": "Cp"}, {"series": "on α-cristobalite SiO₂(101) with 4.9 single silanols per nm²: first FeCp₂ binds at O–H and loses Cp as CpH; and in this step HY replaces the grafted group's Cp with Y, releasing CpH", "what_changes": "the molecule HY", "here": "H₂O"}, {"series": "on α-cristobalite SiO₂(101) with 4.9 single silanols per nm²: first FeCp₂ binds at O–H and loses Cp as CpH; and in this step H₂O replaces the grafted group's Cp with OH, releasing CpH, with or without a helper, whose own adsorption counts in energies from the gas", "what_changes": "the helping molecule", "here": "none"}], "method": {"slab": "The slab was cut from the bulk crystal, with two sheets of tetrahedra. Its lowest layers are held at the bulk's places, and their cut bonds are capped with H. Its top was annealed with the learned potential PET-MAD-S 1.6, and r²SCAN+rVV10 then chose among several forms. The cell has r²SCAN+rVV10's own lattice constants. For this record DFT relaxed all but the 40 held atoms of the slab's 122 (FeSi₃₂C₅H₂₀O₆₄), in a periodic cell of 12.86 by 12.86 Å at 99° (1.63 nm²) that is 25 Å high.", "dft": "Plane-wave PAW DFT in our DFT code, with a cutoff of 540 eV (around which the plane waves fade out), the Γ point alone, Gaussian smearing of 0.01 eV and a dipole correction. Each gas is one molecule in a box, at the same cutoff. Structures were converged on r²SCAN+rVV10's own forces, to 0.03 eV/Å unless a doubt says otherwise, by our optimiser, in which a learned potential only chooses the next point. Each energy is then a single point with a search for lower electronic states, magnetic ones included. The values in HSE06-D3(BJ), rev-vdW-DF2, RPBE and ωB97M-V are such single points on r²SCAN+rVV10's structures, and not those methods' own minima or saddles. RPBE has no dispersion term, so can put a state that dispersion binds, as it does a large adsorbed molecule, far too high.", "search": "Paths were searched with the potential PET-MAD (PET-MAD-S 1.6, learned from r²SCAN without spin), with D3(BJ) added. From 5 choices of reacting atoms it relaxed 201 poses with the bonds half made, tried to climb from 16 of them to saddles, and drove the bonds from 20 other starts, and found 23 paths, repeats included. The choices were of these sorts: at the grafted Fe, with the molecule's hydrogen going straight to the C₅H₅; at the grafted Fe, with the molecule's proton passed on by an OH bonded to one Si; at the grafted Fe, with the molecule's proton passed on by an OH bonded to one Fe and one Si. A second learned potential made 138 further searches for saddles and relaxed 200 poses of the adsorbed gas. The path that is given began as the second potential's proposal. 8 of the lowest paths were then tried in DFT. The record gives one that runs downhill from the gas if there is one, and otherwise the lowest, preferring those without side reactions. Each saddle has a negative curvature in DFT, and was followed down on both sides. A lower path, or another reaction altogether, may exist. Any barrier between the gas and the path's start wasn't searched for in DFT.", "zero_point_terms": "They are harmonic, from the vibrations of 17 atoms at and around the reacting bonds, with all the others held. Each is for r²SCAN+rVV10's own states, and needn't suit a method whose value is between others.", "warnings": "The optimiser's points go through the program's interface for dynamics, which can warn of a trajectory's energy whenever the search jumps to an unrelated structure. A real change of electronic state at a given structure shows against its single point, and is then listed as a doubt."}, "known_errors": ["This sort of step missed our check against measurements. Against 4 measured apparent activation energies, of silanes with silica's OH and of water with Al–CH₃, with zero-point terms added, r²SCAN+rVV10 was off by 0.27 eV on average (31% of their mean size), and too low in 2. On the same structures the error was 0.26 eV (30%) in HSE06-D3(BJ), 0.28 eV (33%) in rev-vdW-DF2, 0.48 eV (56%) in RPBE. Of 5 differences over 0.3 eV between those cases, r²SCAN+rVV10 had the right sign in 3, and was off by 0.45 eV (55%) on average. One reference was measured in supercritical CO₂, and one is our slope through two measured rates. No barrier of a metal precursor, or on a nitride, was checked. As a rough test of energies, one molecule's ligand exchanges in r²SCAN+rVV10 released this share of a whole cycle's measured heat, which includes the film's condensation: 72% for Al₂O₃.", "In 97 random steps of this kind, searched with one potential, a second search with twice the tries found a path more than 0.1 eV lower, or one with no barrier, in 16, where barriers averaged 0.9 eV. Three slower ones hadn't ended, and neither search can find a mechanism that wasn't among its routes.", "On our structures, mostly of non-metals, VASP's single points repeated 133 of r²SCAN+rVV10's barriers to 0.008 eV on average (1% of their mean size), and 159 reaction energies to 0.012 eV (1%). A finer k-mesh moved such values by under 0.01 eV on average (under 1%), and by 0.17 eV at most.", "Energies are electronic ones, extrapolated to no smearing, with no zero-point, thermal or entropy terms and no spin–orbit coupling. They hold for this slab and coverage, and the slab's size wasn't varied for this case."], "reacting_bonds": {"site_and_mechanism": "at the grafted Fe, with the molecule's proton passed on by an OH bonded to one Fe and one Si", "bonds_to_form": ["Fe112–O123", "H124–O104", "H108–C114"], "bonds_to_break": ["O123–H124", "O104–H108"], "bonds_free_to_break_or_stay": ["Fe112–C113", "Fe112–C114", "Fe112–C115", "Fe112–C116", "Fe112–C117"]}, "outcome": "Two saddles were found on the path. The path's largest rise is from intermediate 1 to the products apart.", "values": [{"quantity": "barrier", "definition": "The energy of saddle 2 less that of intermediate 1. It's the path's largest rise from a minimum to a later saddle. In RPBE, another of the path's saddles or minima gives a larger value, which is the one given.", "eV": {"r²SCAN+rVV10": 0.79, "HSE06-D3(BJ)": 0.76, "rev-vdW-DF2": 0.73, "RPBE": 0.82, "ωB97M-V": 0.84}, "agreement": "The slab's 4 methods with dispersion span 0.11 eV, or 14% of r²SCAN+rVV10's value.", "zero_point_term_to_add_eV": {"r²SCAN+rVV10": -0.12}}, {"quantity": "saddle's energy from the gas", "definition": "The energy of saddle 1 less that of the reactants apart. It's negative where the saddle lies below the gas's level. In ωB97M-V, another of the path's saddles or minima gives a larger value, which is the one given.", "eV": {"r²SCAN+rVV10": -0.24, "HSE06-D3(BJ)": -0.17, "rev-vdW-DF2": -0.13, "RPBE": 0.37, "ωB97M-V": -0.03}, "agreement": "The slab's 4 methods with dispersion agree on the sign, and span 0.21 eV, or 88% of r²SCAN+rVV10's value. RPBE, without dispersion, has the opposite sign to r²SCAN+rVV10.", "zero_point_term_to_add_eV": {"r²SCAN+rVV10": -0.03}}, {"quantity": "reverse barrier", "definition": "The energy of saddle 1 less that of intermediate 1. It's the largest such rise on the way back from the path's end.", "eV": {"r²SCAN+rVV10": 0.98, "HSE06-D3(BJ)": 0.78, "rev-vdW-DF2": 0.98, "RPBE": 1.09, "ωB97M-V": 0.83}, "agreement": "The slab's 4 methods with dispersion span 0.20 eV, or 20% of r²SCAN+rVV10's value.", "zero_point_term_to_add_eV": {"r²SCAN+rVV10": -0.16}}, {"quantity": "largest rise", "definition": "Each method's own largest rise from one state to a later one, between the reactants and the products, among the states that it calculated. In r²SCAN+rVV10 it's from intermediate 1 to the products apart.", "eV": {"r²SCAN+rVV10": 1.79, "HSE06-D3(BJ)": 1.51, "rev-vdW-DF2": 1.59, "RPBE": 0.93, "ωB97M-V": 1.42}, "agreement": "The slab's 4 methods with dispersion span 0.37 eV, or 21% of r²SCAN+rVV10's value.", "zero_point_term_to_add_eV": {"r²SCAN+rVV10": -0.1}}, {"quantity": "adsorption energy", "definition": "The energy of the adsorbed complex less that of the reactants apart. It's negative where the gas binds, before it reacts. Only places near the reacting sites were searched.", "eV": {"r²SCAN+rVV10": -0.85, "HSE06-D3(BJ)": -0.84, "rev-vdW-DF2": -0.76, "RPBE": -0.45, "ωB97M-V": -0.78}, "agreement": "The slab's 4 methods with dispersion agree on the sign, and span 0.09 eV, or 11% of r²SCAN+rVV10's value. RPBE, without dispersion, has the same sign as r²SCAN+rVV10.", "zero_point_term_to_add_eV": {"r²SCAN+rVV10": 0.12}}, {"quantity": "reaction energy", "definition": "The energy of the products apart less that of the reactants apart. It's negative where the step releases energy. The surface after was relaxed from this path's end, and may not be in its lowest form.", "eV": {"r²SCAN+rVV10": 0.57, "HSE06-D3(BJ)": 0.56, "rev-vdW-DF2": 0.49, "RPBE": 0.22, "ωB97M-V": 0.55}, "agreement": "The slab's 4 methods with dispersion agree on the sign, and span 0.08 eV, or 14% of r²SCAN+rVV10's value. RPBE, without dispersion, has the same sign as r²SCAN+rVV10.", "zero_point_term_to_add_eV": {"r²SCAN+rVV10": 0.02}}, {"quantity": "reaction energy to the lowest product found", "definition": "The same equation's energy, to the lowest product found, which DFT relaxed from a like state that this or another case had reached on the same face. This case's series take this value. In it O105 is bonded to H124, Si82 and Fe112; Fe112 is bonded to O98, O123 and O105; O123 is bonded to H125 and Fe112; H124 is bonded to O105.", "eV": {"r²SCAN+rVV10": 0.21, "HSE06-D3(BJ)": 0.15, "rev-vdW-DF2": 0.19, "RPBE": -0.03, "ωB97M-V": 0.14}, "agreement": "The slab's 4 methods with dispersion agree on the sign, and span 0.07 eV, or 33% of r²SCAN+rVV10's value."}, {"quantity": "reaction energy before anything leaves", "definition": "The energy of the path's end less that of the reactants apart.", "eV": {"r²SCAN+rVV10": -0.53, "HSE06-D3(BJ)": -0.24, "rev-vdW-DF2": -0.5, "RPBE": -0.17, "ωB97M-V": -0.15}, "agreement": "The slab's 4 methods with dispersion agree on the sign, and span 0.38 eV, or 72% of r²SCAN+rVV10's value. RPBE, without dispersion, has the same sign as r²SCAN+rVV10.", "zero_point_term_to_add_eV": {"r²SCAN+rVV10": 0.08}}, {"quantity": "desorption energy of what leaves", "definition": "The energy of the products apart less that of the path's end. It includes the surface's relaxation afterwards, and no barrier to it was searched for.", "eV": {"r²SCAN+rVV10": 1.1, "HSE06-D3(BJ)": 0.8, "rev-vdW-DF2": 0.98, "RPBE": 0.39, "ωB97M-V": 0.7}, "agreement": "The slab's 4 methods with dispersion agree on the sign, and span 0.40 eV, or 36% of r²SCAN+rVV10's value. RPBE, without dispersion, has the same sign as r²SCAN+rVV10.", "zero_point_term_to_add_eV": {"r²SCAN+rVV10": -0.06}}], "rate_constants": {"about": "log₁₀ of rates in s⁻¹ over one saddle at one site, by harmonic transition-state theory. Each takes its method's energies, and r²SCAN+rVV10's quantum vibrations of the atoms that the zero-point terms cover, with those under 50 cm⁻¹ raised to that. The spread is that of the methods with dispersion. It isn't the whole error, since tunnelling, other paths, anharmonic motion and the other atoms' entropy are left out. None is given where a barrier is too low for the theory, or from a molecule that the method binds by under 3kT. They haven't been checked against measurements, and aren't rates of growth or etching.", "tables": [{"of": "From the gas over saddle 1. It's for a free site and an ideal gas at 1 Torr, and holds while adsorbed molecules mostly desorb again. None is given where they would mostly fill the site. The products lie above this saddle, so the whole step can be far slower.", "rates": [{"celsius": 100, "log10_per_second": {"r²SCAN+rVV10": null, "HSE06-D3(BJ)": 5.0, "rev-vdW-DF2": 4.4, "RPBE": -2.4, "ωB97M-V": 3.3}}, {"celsius": 200, "log10_per_second": {"r²SCAN+rVV10": 5.1, "HSE06-D3(BJ)": 4.4, "rev-vdW-DF2": 3.9, "RPBE": -1.4, "ωB97M-V": 3.0}, "spread_in_decades": 2.1}, {"celsius": 300, "log10_per_second": {"r²SCAN+rVV10": 4.5, "HSE06-D3(BJ)": 4.0, "rev-vdW-DF2": 3.6, "RPBE": -0.8, "ωB97M-V": 2.8}, "spread_in_decades": 1.7}, {"celsius": 400, "log10_per_second": {"r²SCAN+rVV10": 4.2, "HSE06-D3(BJ)": 3.7, "rev-vdW-DF2": 3.4, "RPBE": -0.4, "ωB97M-V": 2.7}, "spread_in_decades": 1.5}]}, {"of": "From intermediate 1 over saddle 2. In RPBE another saddle or minimum gives a larger rise, so there the step is probably slower. The products lie above this saddle, so the whole step can be far slower.", "rates": [{"celsius": 100, "log10_per_second": {"r²SCAN+rVV10": 3.4, "HSE06-D3(BJ)": 3.8, "rev-vdW-DF2": 4.1, "RPBE": 4.1, "ωB97M-V": 2.7}, "spread_in_decades": 1.4}, {"celsius": 200, "log10_per_second": {"r²SCAN+rVV10": 5.3, "HSE06-D3(BJ)": 5.6, "rev-vdW-DF2": 5.9, "RPBE": 5.9, "ωB97M-V": 4.8}, "spread_in_decades": 1.1}, {"celsius": 300, "log10_per_second": {"r²SCAN+rVV10": 6.5, "HSE06-D3(BJ)": 6.8, "rev-vdW-DF2": 7.0, "RPBE": 7.0, "ωB97M-V": 6.1}, "spread_in_decades": 0.9}, {"celsius": 400, "log10_per_second": {"r²SCAN+rVV10": 7.4, "HSE06-D3(BJ)": 7.6, "rev-vdW-DF2": 7.8, "RPBE": 7.8, "ωB97M-V": 7.0}, "spread_in_decades": 0.8}]}, {"of": "Backwards from intermediate 1 over saddle 1. The molecule can desorb instead, so this doesn't rank gases by how readily they react.", "rates": [{"celsius": 100, "log10_per_second": {"r²SCAN+rVV10": 1.8, "HSE06-D3(BJ)": 4.4, "rev-vdW-DF2": 1.8, "RPBE": 0.3, "ωB97M-V": 3.8}, "spread_in_decades": 2.6}, {"celsius": 200, "log10_per_second": {"r²SCAN+rVV10": 4.2, "HSE06-D3(BJ)": 6.3, "rev-vdW-DF2": 4.2, "RPBE": 3.0, "ωB97M-V": 5.8}, "spread_in_decades": 2.1}, {"celsius": 300, "log10_per_second": {"r²SCAN+rVV10": 5.8, "HSE06-D3(BJ)": 7.5, "rev-vdW-DF2": 5.8, "RPBE": 4.8, "ωB97M-V": 7.1}, "spread_in_decades": 1.7}, {"celsius": 400, "log10_per_second": {"r²SCAN+rVV10": 6.9, "HSE06-D3(BJ)": 8.4, "rev-vdW-DF2": 6.9, "RPBE": 6.1, "ωB97M-V": 8.0}, "spread_in_decades": 1.5}]}]}, "notes": ["Where two minima follow each other on the path, the saddle between them wasn't located. They can differ in conformation or in bonding.", "HSE06-D3(BJ)'s values are less sure, since the program warned of the surface before the step and the adsorbed complex (dispersion reference change)."], "states": {"about": "All of these are r²SCAN+rVV10's, unless a key names another method. An atom's number is its place in the cell, and a bonded neighbour is any atom within about 1.3 times the sum of the covalent radii, which at a saddle can be a mere contact. Energies count from the surface before the step, with any arriving gas far away. An imaginary wavenumber is from DFT's curvature along a direction that the optimiser's model gave, so its size is a lower limit. Stiff vibrations are the harmonic ones above 1300 cm⁻¹, of the atoms around the reacting bonds alone. Atoms' moments are Hirshfeld's. A slab's gap and edges are those of the whole thin slab at its k-points, surface states and underside included, so they aren't the material's own. Where a molecule has no bound empty level, its LUMO is a state of its box. The dipole is the whole cell's, and is positive where its positive end is on top.", "in_order": [{"state": "the surface before the step", "is": "a minimum", "lengths_Å": {"H108–C114": 3.54, "O104–H108": 0.97, "Fe112–C113": 2.2, "Fe112–C114": 2.25, "Fe112–C115": 2.34, "Fe112–C116": 2.35, "Fe112–C117": 2.25}, "bonded_neighbours_Å": {"O104": "H108 0.97, Si81 1.66, Fe112 2.25", "H108": "O104 0.97", "Fe112": "O98 1.84, O104 2.25, C113 2.20, C114 2.25, C117 2.25, C115 2.34, C116 2.35", "C113": "H118 1.08, C114 1.42, C117 1.43, Fe112 2.20", "C114": "H119 1.08, C115 1.42, C113 1.42, Fe112 2.25", "C115": "H120 1.08, C116 1.41, C114 1.42, Fe112 2.34", "C116": "H121 1.08, C115 1.41, C117 1.42, Fe112 2.35", "C117": "H122 1.08, C116 1.42, C113 1.43, Fe112 2.25"}, "bader_charges_e": {"O104": -1.46, "H108": 0.64, "Fe112": 1.25, "C113": -0.16, "C114": -0.15, "C115": -0.12, "C116": -0.12, "C117": -0.18}, "moments_muB": {"cell": 4.0, "Fe112": 3.48, "O98": 0.13}, "gap_eV": {"r²SCAN+rVV10": 1.81, "HSE06-D3(BJ)": 3.98}, "band_edges_from_the_vacuum_eV": {"r²SCAN+rVV10": {"highest_filled": -4.85, "lowest_empty": -3.04}, "HSE06-D3(BJ)": {"highest_filled": -5.85, "lowest_empty": -1.86}}, "dipole_e_Å": 0.03}, {"state": "the arriving gas", "is": "a molecule of H₂O", "lengths_Å": {"O123–H124": 0.96}, "stiff_vibrations_per_cm": [1642, 3811, 3913], "bonded_neighbours_Å": {"O123": "H124 0.96, H125 0.96", "H124": "O123 0.96"}, "bader_charges_e": {"O123": -1.13, "H124": 0.57}, "homo_lumo_gap_eV": {"r²SCAN+rVV10": 7.22, "HSE06-D3(BJ)": 7.97}}, {"state": "the adsorbed complex", "is": "a minimum off the path, the lowest that was found with the gas whole, which may lie at another site", "energy_eV": -0.85, "lengths_Å": {"O123–H124": 0.97, "O123–H108": 1.54, "H125–O97": 1.76}, "bonded_neighbours_Å": {"O97": "H101 0.96, Si73 1.64", "H108": "O104 1.02", "O123": "H124 0.97, H125 0.98", "H124": "O123 0.97", "H125": "O123 0.98"}, "bader_charges_e": {"O97": -1.43, "H108": 0.67, "O123": -1.22, "H124": 0.61, "H125": 0.63, "sum over the atoms from the gas": 0.03}, "moments_muB": {"cell": 4.0, "Fe112": 3.49, "O98": 0.13}, "gap_eV": {"r²SCAN+rVV10": 1.91, "HSE06-D3(BJ)": 4.13}, "dipole_e_Å": -0.02}, {"state": "the path's start", "is": "a minimum", "energy_eV": -0.77, "lengths_Å": {"Fe112–O123": 2.14, "H124–O104": 3.79, "H108–C114": 2.32, "O123–H124": 0.96, "O104–H108": 0.97, "Fe112–C113": 2.32, "Fe112–C114": 2.51, "Fe112–C115": 2.46, "Fe112–C116": 2.24, "Fe112–C117": 2.16}}, {"state": "saddle 1", "is": "a saddle", "energy_eV": -0.24, "lengths_Å": {"Fe112–O123": 2.11, "H124–O104": 3.78, "H108–C114": 1.34, "O123–H124": 0.96, "O104–H108": 1.31, "Fe112–C113": 2.58, "Fe112–C114": 2.97, "Fe112–C115": 2.92, "Fe112–C116": 2.41, "Fe112–C117": 2.17}, "angles_deg": {"H124–O123–Fe112": 114, "C113–Fe112–O123": 142, "C114–Fe112–O123": 116, "C115–Fe112–O123": 93, "C116–Fe112–O123": 92, "C117–Fe112–O123": 126, "O123–H124–O104": 29, "H108–O104–H124": 115, "O104–H108–C114": 161, "Fe112–C114–H108": 52}, "imaginary_wavenumber_per_cm": 1095, "bonded_neighbours_Å": {"O104": "Si81 1.61, Fe112 2.06", "H108": "C114 1.34", "Fe112": "O98 1.88, O104 2.06, O123 2.11, C117 2.17, C116 2.41", "C113": "H118 1.08, C117 1.40, C114 1.45", "C114": "H119 1.08, H108 1.34, C115 1.44, C113 1.45", "C115": "H120 1.08, C116 1.38, C114 1.44", "C116": "H121 1.08, C115 1.38, C117 1.45, Fe112 2.41", "C117": "H122 1.08, C113 1.40, C116 1.45, Fe112 2.17", "O123": "H124 0.96, H125 0.99, Fe112 2.11", "H124": "O123 0.96"}, "bader_charges_e": {"O104": -1.48, "H108": 0.42, "Fe112": 1.39, "C113": -0.09, "C114": -0.18, "C115": -0.04, "C116": -0.14, "C117": -0.19, "O123": -1.22, "H124": 0.6}, "moments_muB": {"cell": 4.0, "Fe112": 3.57, "O98": 0.14}, "gap_eV": {"r²SCAN+rVV10": 1.58, "HSE06-D3(BJ)": 3.97}, "dipole_e_Å": 0.17}, {"state": "intermediate 1", "is": "a minimum", "energy_eV": -1.22, "lengths_Å": {"Fe112–O123": 2.14, "H124–O104": 3.68, "H108–C114": 1.09, "O123–H124": 0.96, "O104–H108": 2.78, "Fe112–C113": 2.13, "Fe112–C114": 2.99, "Fe112–C115": 3.28, "Fe112–C116": 2.89, "Fe112–C117": 2.14}, "bonded_neighbours_Å": {"O104": "Si81 1.59, Fe112 1.87", "H108": "C114 1.09", "Fe112": "O104 1.87, O98 1.90, O123 2.14, C113 2.13, C117 2.14", "C113": "H118 1.08, C117 1.40, C114 1.51, Fe112 2.13", "C114": "H108 1.09, H119 1.10, C115 1.50, C113 1.51", "C115": "H120 1.08, C116 1.35, C114 1.50", "C116": "H121 1.08, C115 1.35, C117 1.46", "C117": "H122 1.08, C113 1.40, C116 1.46, Fe112 2.14", "O123": "H124 0.96, H125 0.99, Fe112 2.14", "H124": "O123 0.96"}, "bader_charges_e": {"O104": -1.51, "H108": 0.05, "Fe112": 1.48, "C113": -0.17, "C114": 0.04, "C115": -0.03, "C116": -0.03, "C117": -0.16, "O123": -1.21, "H124": 0.6}, "moments_muB": {"cell": 4.0, "Fe112": 3.61, "O104": 0.16, "O98": 0.15}, "gap_eV": {"r²SCAN+rVV10": 2.0, "HSE06-D3(BJ)": 4.11}, "dipole_e_Å": 0.37}, {"state": "intermediate 2", "is": "a minimum", "energy_eV": -0.85, "lengths_Å": {"Fe112–O123": 2.17, "H124–O104": 2.11, "H108–C114": 1.09, "O123–H124": 0.97, "O104–H108": 3.88, "Fe112–C113": 3.43, "Fe112–C114": 3.1, "Fe112–C115": 2.17, "Fe112–C116": 2.2, "Fe112–C117": 3.01}}, {"state": "saddle 2", "is": "a saddle", "energy_eV": -0.43, "lengths_Å": {"Fe112–O123": 1.92, "H124–O104": 1.16, "H108–C114": 1.09, "O123–H124": 1.28, "O104–H108": 3.64, "Fe112–C113": 3.44, "Fe112–C114": 3.11, "Fe112–C115": 2.16, "Fe112–C116": 2.15, "Fe112–C117": 2.99}, "angles_deg": {"H124–O123–Fe112": 77, "C113–Fe112–O123": 138, "C114–Fe112–O123": 123, "C115–Fe112–O123": 98, "C116–Fe112–O123": 100, "C117–Fe112–O123": 127, "O123–H124–O104": 147, "H108–O104–H124": 116, "O104–H108–C114": 98, "Fe112–C114–H108": 89}, "imaginary_wavenumber_per_cm": 689, "bonded_neighbours_Å": {"O104": "H124 1.16, Si81 1.60, Fe112 2.21", "H108": "C114 1.09", "Fe112": "O98 1.86, O123 1.92, O104 2.21, C116 2.15, C115 2.16", "C113": "H118 1.08, C117 1.34, C114 1.50", "C114": "H108 1.09, H119 1.10, C113 1.50, C115 1.50", "C115": "H120 1.08, C116 1.40, C114 1.50, Fe112 2.16", "C116": "H121 1.08, C115 1.40, C117 1.47, Fe112 2.15", "C117": "H122 1.08, C113 1.34, C116 1.47", "O123": "H125 0.97, Fe112 1.92", "H124": "O104 1.16"}, "bader_charges_e": {"O104": -1.52, "H108": 0.06, "Fe112": 1.46, "C113": -0.04, "C114": 0.03, "C115": -0.15, "C116": -0.17, "C117": -0.03, "O123": -1.26, "H124": 0.64}, "moments_muB": {"cell": 4.0, "Fe112": 3.61, "O98": 0.15, "O123": 0.14}, "gap_eV": {"r²SCAN+rVV10": 2.1, "HSE06-D3(BJ)": 4.11}, "dipole_e_Å": 0.37}, {"state": "the path's end", "is": "a minimum", "energy_eV": -0.53, "lengths_Å": {"Fe112–O123": 1.82, "H124–O104": 0.97, "H108–C114": 1.1, "O123–H124": 2.23, "O104–H108": 3.49, "Fe112–C113": 3.46, "Fe112–C114": 3.12, "Fe112–C115": 2.15, "Fe112–C116": 2.15, "Fe112–C117": 3.01}, "bonded_neighbours_Å": {"O104": "H124 0.97, Si81 1.64", "H108": "C114 1.10", "Fe112": "O123 1.82, O98 1.89, C116 2.15, C115 2.15", "C113": "H118 1.08, C117 1.34, C114 1.50", "C114": "H108 1.10, H119 1.10, C113 1.50, C115 1.51", "C115": "H120 1.08, C116 1.40, C114 1.51, Fe112 2.15", "C116": "H121 1.08, C115 1.40, C117 1.46, Fe112 2.15", "C117": "H122 1.08, C113 1.34, C116 1.46", "O123": "H125 0.97, Fe112 1.82", "H124": "O104 0.97"}, "bader_charges_e": {"O104": -1.46, "H108": 0.04, "Fe112": 1.44, "C113": -0.04, "C114": 0.03, "C115": -0.16, "C116": -0.16, "C117": -0.03, "O123": -1.23, "H124": 0.64}, "moments_muB": {"cell": 4.0, "Fe112": 3.59, "O123": 0.23, "O98": 0.13}, "gap_eV": {"r²SCAN+rVV10": 2.41, "HSE06-D3(BJ)": 4.09}, "dipole_e_Å": 0.14}, {"state": "the surface after the step", "is": "a minimum", "lengths_Å": {"Fe112–O123": 1.79, "H124–O104": 0.97, "O123–H124": 2.6}, "stiff_vibrations_per_cm": [3777, 3791], "bonded_neighbours_Å": {"O104": "H124 0.97, Si81 1.66, Fe112 2.15", "Fe112": "O123 1.79, O98 1.86, O104 2.15", "O123": "H125 0.96, Fe112 1.79", "H124": "O104 0.97"}, "bader_charges_e": {"O104": -1.44, "Fe112": 1.32, "O123": -1.2, "H124": 0.64}, "moments_muB": {"cell": 4.0, "Fe112": 3.58, "O123": 0.19, "O98": 0.11}, "gap_eV": {"r²SCAN+rVV10": 2.12, "HSE06-D3(BJ)": 4.22}, "band_edges_from_the_vacuum_eV": {"r²SCAN+rVV10": {"highest_filled": -5.09, "lowest_empty": -2.97}, "HSE06-D3(BJ)": {"highest_filled": -6.41, "lowest_empty": -2.18}}, "dipole_e_Å": -0.28}, {"state": "the leaving gas", "is": "a molecule of C₅H₆", "lengths_Å": {"H108–C114": 1.1}, "bonded_neighbours_Å": {"H108": "C114 1.10", "C113": "H118 1.08, C117 1.35, C114 1.50", "C114": "H119 1.10, H108 1.10, C115 1.50, C113 1.50", "C115": "H120 1.08, C116 1.35, C114 1.50", "C116": "H121 1.08, C115 1.35, C117 1.46", "C117": "H122 1.08, C113 1.35, C116 1.46"}, "bader_charges_e": {"H108": 0.03, "C113": -0.05, "C114": 0.02, "C115": -0.05, "C116": -0.04, "C117": -0.04}, "homo_lumo_gap_eV": {"r²SCAN+rVV10": 4.15, "HSE06-D3(BJ)": 5.0}}]}, "structures": {"about": "Positions in Å of the reacting groups and the atoms that hold them, with the vacuum along +z. The slab is periodic in its plane, so two bonded atoms may be printed a cell apart. The minima and saddles are r²SCAN+rVV10's.", "the path's start": "Si81 5.03 12.32 12.74; O98 1.46 11.44 13.82; O104 4.80 11.59 14.19; H108 5.22 11.99 14.96; Fe112 2.69 11.47 15.28; C113 3.10 13.48 16.37; C114 4.16 12.70 16.90; C115 3.60 11.58 17.56; C116 2.19 11.66 17.45; C117 1.88 12.85 16.73; H118 3.20 14.42 15.83; H119 5.22 12.93 16.84; H120 4.16 10.78 18.02; H121 1.48 10.98 17.90; H122 0.89 13.24 16.54; O123 3.20 9.40 15.31; H124 2.46 8.79 15.23; H125 3.92 9.02 14.77", "saddle 1": "Si81 5.02 12.29 12.80; O98 1.44 11.44 13.81; O104 4.78 11.63 14.24; H108 5.03 12.45 15.23; Fe112 2.88 11.40 15.02; C113 3.54 13.69 16.02; C114 4.86 13.19 16.34; C115 4.66 12.08 17.23; C116 3.30 11.83 17.35; C117 2.59 12.84 16.61; H118 3.32 14.55 15.42; H119 5.74 13.81 16.33; H120 5.45 11.47 17.65; H121 2.85 11.03 17.93; H122 1.52 13.01 16.63; O123 3.20 9.33 15.25; H124 2.44 8.78 15.03; H125 3.95 8.93 14.76", "saddle 2": "Si81 5.02 12.37 12.83; O98 1.45 11.41 13.84; O104 4.71 11.82 14.31; H108 2.63 14.29 15.99; Fe112 2.78 11.14 15.12; C113 0.88 13.38 16.90; C114 2.34 13.68 16.86; C115 2.98 12.32 16.92; C116 1.97 11.37 17.10; C117 0.68 12.05 17.05; H118 0.11 14.13 16.81; H119 2.65 14.26 17.73; H120 4.03 12.17 17.13; H121 2.12 10.36 17.46; H122 -0.28 11.55 17.10; O123 4.17 9.86 15.46; H124 4.77 10.78 14.80; H125 4.32 9.03 14.98", "the path's end": "Si81 5.01 12.36 12.77; O98 1.46 11.43 13.84; O104 4.66 11.78 14.26; H108 2.80 14.20 15.95; Fe112 2.67 11.01 15.22; C113 0.96 13.51 16.88; C114 2.45 13.66 16.83; C115 2.94 12.24 16.95; C116 1.84 11.41 17.15; C117 0.62 12.22 17.06; H118 0.27 14.34 16.75; H119 2.81 14.25 17.69; H120 3.96 12.00 17.24; H121 1.87 10.40 17.56; H122 -0.38 11.82 17.12; O123 3.72 9.60 15.67; H124 5.11 11.00 14.62; H125 4.03 8.89 15.08"}, "notes_on_the_results": {"doubts": ["The barrier counts from intermediate 1, in which a bond has already changed, and which lies 0.37 eV below the whole adsorbed gas."]}, "run_times": ["search for the lowest product with the learned potential PET-MAD and D3(BJ), 2 runs (125 to 133 atoms): 450 to 603 s each on 16 vCPUs (AMD EPYC, Intel Xeon).", "first guesses at the step's saddles with the learned potential PET-MAD and D3(BJ), 2 runs (125 to 133 atoms): 446 to 702 s each on 16 vCPUs (AMD EPYC).", "relaxations with a learned potential, and not DFT, 3 runs (114 to 125 atoms): 39 to 60 s each on one shared H100.", "checks of the proposed structures with the learned potential PET-MAD and D3(BJ), 3 runs (125 to 133 atoms): 86 to 565 s each on 8 vCPUs (AMD EPYC, Intel Xeon).", "r²SCAN+rVV10 relaxation in our DFT code, with the learned potential PET-MAD choosing the steps, 25 runs (112 to 125 atoms): 32 to 1,204 s each on 16 vCPUs (AMD EPYC, AMD EPYC 9755, Intel Xeon).", "r²SCAN+rVV10 single point in our DFT code, with a search for lower electronic states, 31 runs (112 to 125 atoms): 43 to 2,271 s each on 16 vCPUs (AMD EPYC, AMD EPYC 9755, Intel Xeon, Intel Xeon 6975P-C).", "r²SCAN+rVV10 relaxation of a molecule in our DFT code, with the learned potential PET-MAD choosing the steps, 4 runs (3 to 21 atoms): 12 to 92 s each on 8 vCPUs (AMD EPYC, Intel Xeon).", "r²SCAN+rVV10 single point of a molecule in our DFT code, with a search for lower electronic states, 4 runs (3 to 21 atoms): 15 to 186 s each on 8 vCPUs (AMD EPYC, AMD EPYC 9755, Intel Xeon).", "search for the step's paths with the learned potential PET-MAD and D3(BJ) (125 atoms): 5,110 s on 16 vCPUs (AMD EPYC).", "searches for saddles and their ends with a learned potential, and not DFT, 3 runs (125 atoms): 12 to 539 s each on one shared H100.", "turning groups about their bonds, with no energies: 2 s on 4 vCPUs (AMD EPYC).", "r²SCAN+rVV10 search for saddles and their ends in our DFT code, with the learned potential PET-MAD choosing the steps (125 atoms): 15,962 s on 16 vCPUs (Intel Xeon).", "rev-vdW-DF2 single point in our DFT code, with a search for lower electronic states, 2 runs (114 to 122 atoms): 117 to 182 s each on 16 vCPUs (AMD EPYC, AMD EPYC 9755).", "RPBE single point in our DFT code, with a search for lower electronic states, 2 runs (114 to 122 atoms): 75 to 146 s each on 16 vCPUs (AMD EPYC, AMD EPYC 9755).", "HSE06-D3(BJ) single point in our DFT code, with a search for lower electronic states, 2 runs (114 to 122 atoms): 24 to 26 s each on one H100.", "ωB97M-V single point in our DFT code, with a search for lower electronic states, 2 runs (114 to 122 atoms): 53 to 73 s each on one H100.", "rev-vdW-DF2 single point of a molecule in our DFT code, with a search for lower electronic states, 2 runs (3 to 11 atoms): 11 to 16 s each on 8 vCPUs (AMD EPYC).", "RPBE single point of a molecule in our DFT code, with a search for lower electronic states, 2 runs (3 to 11 atoms): 6 to 8 s each on 8 vCPUs (AMD EPYC).", "HSE06-D3(BJ) single point of a molecule in our DFT code, with a search for lower electronic states, 2 runs (3 to 11 atoms): 12 to 20 s each on 8 vCPUs (AMD EPYC).", "ωB97M-V single point of a molecule in our DFT code, with a search for lower electronic states, 2 runs (3 to 11 atoms): 34 to 55 s each on 8 vCPUs (AMD EPYC).", "rev-vdW-DF2 single points on 6 structures in our DFT code, with a search for lower electronic states (125 atoms): 1,487 s on 16 vCPUs (Intel Xeon).", "RPBE single points on 6 structures in our DFT code, with a search for lower electronic states (125 atoms): 467 s on 16 vCPUs (Intel Xeon).", "HSE06-D3(BJ) single points on 6 structures in our DFT code, with a search for lower electronic states (125 atoms): 139 s on one H100.", "ωB97M-V single points on 6 structures in our DFT code, with a search for lower electronic states (125 atoms): 305 s on one H100.", "r²SCAN+rVV10 force constants by finite differences in our DFT code, 7 runs (114 to 125 atoms): 698 to 3,765 s each on 16 vCPUs (AMD EPYC, Intel Xeon).", "r²SCAN+rVV10 force constants by finite differences in our DFT code, 2 runs (3 to 11 atoms): 35 to 244 s each on 8 vCPUs (AMD EPYC)."]}